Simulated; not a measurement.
{"material": "AlN with Ga on 12.5% of the cation sites and La on 12.5% of the cation sites, stress-free", "wanted": "its permittivity, stiffness and piezoelectric constants", "series": ["AlN with 6 X on cation sites and 6 La on cation sites, in a cell of 48 formula units, stress-free: the element X changes", "AlN with 6 Ga on cation sites and 6 X on cation sites, in a cell of 48 formula units, stress-free: the element X changes", "AlN with n Ga on cation sites and n La on cation sites, in a cell of 48 formula units, stress-free: the number n changes"], "method": "Plane-wave PAW DFT in our DFT code, at 0 K, in a neutral periodic cell of 48 formula units, Al36Ga6La6N48, with a smooth cutoff centred at 570 eV (510 in HSE06). Structures were searched with the learned potential PET-MAD, and relaxed on the forces of r²SCAN+rVV10. The cations are in one fixed quasi-random arrangement. The cell's a and c are relaxed, and it keeps its hexagonal shape. Values in r²SCAN, PBEsol, LDA and HSE06 are each relaxed again in that functional, on its own lattice. Gaps are between the last filled and the first empty level on four k-points that include Γ, after a search for lower electronic states. Optical permittivities and Born charges are by perturbation theory, on k-points that our DFT code refines. The ions' harmonic response, the stiffness and the Berry phases are by finite differences on the k-point (¼, ¼, ¼), and in HSE06 on those four points.", "definitions": "Permittivities are relative and at fixed strain, stiffnesses are at fixed field, and piezoelectric constants are the proper ones. All are those of one domain, with no part from moving walls, hopping defects or a change of phase. Axis 3 is c, from a cation to the anion that it bonds along c, and the tensors are averaged about it. d33f = e33/C33 and e31f = e31 − e33·C13/C33 are a clamped film's, kt² = e33²/(e33² + ε₀·ε33·C33), and the sound speed is the longitudinal one at open circuit. The effective polar frequency is that at which one vibration with all the Born charges' strength would give the ions' part of the permittivity. The shifts are means along axis 3, for a field or a strain along it, and linearity is tested only there. Coordinations are Hoppe's effective ones.", "known_errors": ["Mean errors of r²SCAN+rVV10 against measurements at room temperature, with marks that were set beforehand: undoped wurtzites' stiffness, 5% on 15 values (mark 10%); undoped wurtzites' piezoelectric constants, 17% on 6 values (mark 20%); undoped wurtzites' static permittivity, 8% on 5 values (mark 15%); AlScN's stiffness, 5% on 14 values (mark 10%) and 8% on 6 changes with doping (mark 50%); AlScN's piezoelectric constants e, 10% on 11 values (mark 20%) and 22% on 2 changes with doping (mark 50%); AlScN's piezoelectric constants d, 13% on 7 values (mark 30%); d33 in wurtzite alloys other than AlScN, 57% on 4 values (mark 30%), which misses; their gain in d33, 37% on 6 changes with doping (mark 50%); AlN alloys' coupling, 36% on 7 values (mark 30%) and 65% on 2 changes with doping (mark 50%), which misses; AlN alloys' sound speed, 6% on 5 values (mark 7%) and 20% on 3 changes with doping (mark 50%); AlN alloys' static permittivity, 19% on 8 values (mark 20%); wurtzites' optical permittivity, 12% on 11 values (mark 10%) and 37% on 5 changes with doping (mark 50%), which misses.", "For AlN and its alloys alone, the sizes were off by these amounts: static permittivity −35 to +15% (9 values); constants e −13 to +24% (14 values); constants d −22 to +28% (9 values); coupling −4 to +94% (7 values); stiffness −16 to +14% (19 values); optical permittivity −6 to −3% (3 values).", "Most alloys' measured values are films' or resonators', and laboratories differ by up to about half, so that error may not all be the method's. Strained films, GaN's piezoelectric constants and hosts other than AlN, GaN and ZnO weren't checked against measurements.", "Against denser k-meshes, in three alloys, the semilocal permittivities, stiffnesses and e33 moved by 0.2% at most, and the shears' e by under 2%.", "In 8 polar cells VASP, along our DFT code's patterns of shifts, differed on average by 12.6% in the ions' part of ε33, 1.2% in e33 and 0.3% in C33.", "In 12 nitride alloys, the standard deviation between two or three quasi-random arrangements was 0 to 8% in e33, 1 to 12% in d33f and 0 to 5% in ε33."], "phases": {"wurtzite": {"static_permittivity_33": {"r²SCAN+rVV10": 12.73, "r²SCAN": 12.74, "PBEsol": 13.61, "LDA": 13.36, "HSE06": 12.42}, "static_permittivity_11": {"r²SCAN+rVV10": 10.8, "r²SCAN": 10.82, "PBEsol": 11.49, "LDA": 11.28, "HSE06": 10.5}, "optical_permittivity_33": {"r²SCAN+rVV10": 5.22, "r²SCAN": 5.19, "PBEsol": 5.73, "LDA": 5.63, "HSE06": 4.99}, "optical_permittivity_11": {"r²SCAN+rVV10": 5.1, "r²SCAN": 5.08, "PBEsol": 5.59, "LDA": 5.51, "HSE06": 4.88}, "e33_C_per_m2": {"r²SCAN+rVV10": 1.48, "r²SCAN": 1.41, "PBEsol": 1.56, "LDA": 1.64, "HSE06": 1.45}, "e31_C_per_m2": {"r²SCAN+rVV10": -0.52, "r²SCAN": -0.5, "PBEsol": -0.55, "LDA": -0.57, "HSE06": -0.52}, "e15_C_per_m2": {"r²SCAN+rVV10": -0.55, "r²SCAN": -0.52, "PBEsol": -0.58, "LDA": -0.61, "HSE06": -0.53}, "d33_pm_per_V": {"r²SCAN+rVV10": 6.7, "r²SCAN": 6.4, "PBEsol": 8.0, "LDA": 8.0, "HSE06": 6.7}, "d31_pm_per_V": {"r²SCAN+rVV10": -2.9, "r²SCAN": -2.7, "PBEsol": -3.4, "LDA": -3.4, "HSE06": -2.9}, "d15_pm_per_V": {"r²SCAN+rVV10": -6.7, "r²SCAN": -6.2, "PBEsol": -7.6, "LDA": -7.8, "HSE06": -6.2}, "d33f_pm_per_V": {"r²SCAN+rVV10": 4.77, "r²SCAN": 4.57, "PBEsol": 5.45, "LDA": 5.47, "HSE06": 4.7}, "e31f_C_per_m2": {"r²SCAN+rVV10": -1.03, "r²SCAN": -0.98, "PBEsol": -1.12, "LDA": -1.18, "HSE06": -1.03}, "thickness_coupling_kt2_percent": {"r²SCAN+rVV10": 5.9, "r²SCAN": 5.4, "PBEsol": 6.6, "LDA": 7.1, "HSE06": 5.8}, "C33_GPa": {"r²SCAN+rVV10": 309, "r²SCAN": 308, "PBEsol": 286, "LDA": 300, "HSE06": 308}, "C11_GPa": {"r²SCAN+rVV10": 302, "r²SCAN": 301, "PBEsol": 281, "LDA": 294, "HSE06": 303}, "C12_GPa": {"r²SCAN+rVV10": 131, "r²SCAN": 128, "PBEsol": 125, "LDA": 133, "HSE06": 129}, "C13_GPa": {"r²SCAN+rVV10": 107, "r²SCAN": 105, "PBEsol": 105, "LDA": 111, "HSE06": 107}, "C44_GPa": {"r²SCAN+rVV10": 83, "r²SCAN": 84, "PBEsol": 76, "LDA": 78, "HSE06": 85}, "sound_speed_along_c_km_per_s": {"r²SCAN+rVV10": 8.71, "r²SCAN": 8.7, "PBEsol": 8.43, "LDA": 8.55, "HSE06": 8.7}, "gap_eV": {"r²SCAN+rVV10": 2.79, "r²SCAN": 2.8, "PBEsol": 2.25, "LDA": 2.36, "HSE06": 3.6}, "lattice_constants_A": {"r²SCAN+rVV10": [3.217, 5.162], "r²SCAN": [3.222, 5.171], "PBEsol": [3.222, 5.163], "LDA": [3.196, 5.123], "HSE06": [3.22, 5.157]}, "what_explains_them_in_r²SCAN+rVV10": {"c_over_a": 1.605, "mean_u": 0.3816, "least_and_most_buckling_of_a_column_A": [0.39, 0.73], "volume_per_cation_site_A3": 23.13, "density_g_per_cm3": 4.33, "by_element": {"Al": {"coordination": 4.0, "bond_A": 1.909, "bader_charge_e": 2.49, "born_charge_11_33_e": [2.6, 2.74], "shift_against_N_pm_per_MV_per_cm": 0.3, "shift_against_N_pm_per_percent_of_strain": 0.85}, "La": {"coordination": 3.9, "bond_A": 2.313, "bader_charge_e": 1.79, "born_charge_11_33_e": [3.85, 3.84], "shift_against_N_pm_per_MV_per_cm": 0.38, "shift_against_N_pm_per_percent_of_strain": 2.06}, "Ga": {"coordination": 3.9, "bond_A": 1.975, "bader_charge_e": 1.62, "born_charge_11_33_e": [2.63, 2.85], "shift_against_N_pm_per_MV_per_cm": 0.35, "shift_against_N_pm_per_percent_of_strain": 0.9}, "N": {"coordination": 3.6, "bond_A": 1.922, "bader_charge_e": -2.29, "born_charge_11_33_e": [-2.76, -2.89]}}, "largest_shear_stress_that_the_held_shape_leaves_GPa": 0.9, "effective_polar_frequency_11_33_per_cm": [534, 488], "ions'_part_of_the_permittivity_33": {"linear": 7.52, "between fields of ±1 MV/cm": 7.51}, "with_the_ions_clamped": {"e33_C_per_m2": -0.64, "C33_GPa": 405}, "ions'_part_of_e33_C_per_m2": {"linear": 2.11, "between strains of ±0.5%": 2.11}}}}, "changes": {"from": "AlN, stress-free", "the wurtzite phase's static permittivity along c": {"r²SCAN+rVV10": 3.58, "r²SCAN": 3.57, "PBEsol": 3.82, "LDA": 3.83, "HSE06": 3.27, "methods_agree_on_the_sign": "yes"}, "the wurtzite phase's e33, in C/m²": {"r²SCAN+rVV10": -0.03, "r²SCAN": -0.05, "PBEsol": -0.03, "LDA": 0.0, "HSE06": -0.08, "methods_agree_on_the_sign": "too close to tell"}, "the wurtzite phase's d33 with its plane clamped, in pm/V": {"r²SCAN+rVV10": 0.85, "r²SCAN": 0.76, "PBEsol": 0.97, "LDA": 1.04, "HSE06": 0.68, "methods_agree_on_the_sign": "yes"}, "the wurtzite phase's thickness coupling kt², in %": {"r²SCAN+rVV10": -0.9, "r²SCAN": -1.0, "PBEsol": -1.0, "LDA": -0.8, "HSE06": -1.3, "methods_agree_on_the_sign": "yes"}, "the wurtzite phase's C33, in GPa": {"r²SCAN+rVV10": -75, "r²SCAN": -76, "PBEsol": -68, "LDA": -71, "HSE06": -73, "methods_agree_on_the_sign": "yes"}}, "r²SCAN+rVV10_structure_of_the_wurtzite_phase": {"cell_A": [[9.65, 0.0, 0.0], [0.0, 11.143, 0.0], [0.0, 0.0, 10.324]], "fractional_positions": {"Al": "0.9995 0.0108 0.9948; 0.1595 0.2482 0.9974; 0.9976 0.1572 0.2456; 0.1659 0.4051 0.2336; 0.9923 0.0029 0.5009; 0.1498 0.2465 0.4935; 0.9996 0.1678 0.7485; 0.1595 0.4130 0.7593; 0.9987 0.4982 0.9904; 0.0082 0.6751 0.2620; 0.1661 0.9306 0.2646; 0.9915 0.4963 0.5078; 0.1617 0.7634 0.5064; 0.9924 0.6641 0.7426; 0.1630 0.9274 0.7438; 0.3262 0.1680 0.2612; 0.5048 0.3971 0.2544; 0.5100 0.2439 0.4864; 0.3355 0.4906 0.9888; 0.5009 0.7594 0.9868; 0.4973 0.9300 0.2479; 0.5004 0.7621 0.5214; 0.5012 0.9242 0.7504; 0.8392 0.2396 0.9892; 0.6755 0.1497 0.2631; 0.6722 0.9946 0.4990; 0.8337 0.2481 0.5104; 0.6748 0.1596 0.7390; 0.8357 0.4147 0.7502; 0.6637 0.5053 0.9856; 0.8327 0.7486 0.9876; 0.8471 0.9175 0.2440; 0.6710 0.5009 0.5196; 0.8317 0.7511 0.5117; 0.6684 0.6720 0.7517; 0.8356 0.9188 0.7487", "La": "0.1433 0.7580 0.0059; 0.5136 0.2461 0.0102; 0.3390 0.6542 0.2480; 0.3232 0.4914 0.5052; 0.8436 0.4103 0.2479; 0.6702 0.6765 0.2478", "Ga": "0.3281 0.0082 0.9976; 0.3340 0.0044 0.5019; 0.3289 0.1697 0.7410; 0.5042 0.4151 0.7493; 0.3318 0.6710 0.7585; 0.6770 0.9925 0.9981", "N": "0.0064 0.0002 0.1847; 0.1573 0.2408 0.1853; 0.9895 0.1631 0.4349; 0.1234 0.4017 0.4151; 0.9949 0.0054 0.6858; 0.1582 0.2556 0.6807; 0.0019 0.1701 0.9332; 0.1609 0.4118 0.9410; 0.0396 0.5269 0.1705; 0.1568 0.7711 0.2358; 0.9936 0.6636 0.4497; 0.1584 0.9287 0.4498; 0.0039 0.4981 0.6911; 0.1558 0.7575 0.7005; 0.9660 0.6466 0.9177; 0.1610 0.9466 0.9234; 0.3293 0.0088 0.1967; 0.5065 0.2296 0.2394; 0.3247 0.1762 0.4457; 0.5330 0.4090 0.4351; 0.3347 0.9989 0.6894; 0.5071 0.2464 0.6823; 0.3117 0.1696 0.9287; 0.5039 0.4337 0.9280; 0.3408 0.4483 0.1748; 0.4940 0.7849 0.1641; 0.3332 0.6962 0.4750; 0.5059 0.9200 0.4374; 0.3244 0.4974 0.7224; 0.5030 0.7583 0.7057; 0.3487 0.6584 0.9514; 0.4988 0.9252 0.9333; 0.6735 0.9925 0.1940; 0.8297 0.2166 0.1745; 0.6789 0.1583 0.4483; 0.8285 0.4155 0.4750; 0.6693 0.9950 0.6841; 0.8365 0.2495 0.6927; 0.6988 0.1472 0.9173; 0.8314 0.4092 0.9446; 0.6386 0.4844 0.1645; 0.8705 0.7613 0.1698; 0.6617 0.6687 0.4783; 0.8355 0.9104 0.4354; 0.6729 0.5048 0.7025; 0.8333 0.7551 0.6931; 0.6658 0.6741 0.9422; 0.8467 0.9120 0.9345"}}, "run_times": ["one phase's search with PET-MAD, and its r²SCAN+rVV10 relaxations in our DFT code, 2 runs (96 atoms): 125 to 224 s each on 8 vCPUs (Intel Xeon).", "r²SCAN+rVV10 relaxations and responses to fields and strains, for 1 phase, in our DFT code (96 atoms): 686 s on 16 vCPUs (AMD EPYC).", "the phases relaxed again in r²SCAN, in our DFT code, with steps from PET-MAD (96 atoms): 42 s on 8 vCPUs (Intel Xeon).", "r²SCAN relaxations and responses to fields and strains, for 1 phase, in our DFT code (96 atoms): 479 s on 16 vCPUs (AMD EPYC).", "the phases relaxed again in PBEsol, in our DFT code, with steps from PET-MAD (96 atoms): 110 s on 8 vCPUs (Intel Xeon).", "PBEsol relaxations and responses to fields and strains, for 1 phase, in our DFT code (96 atoms): 702 s on 16 vCPUs (Intel Xeon).", "the phases relaxed again in LDA, in our DFT code, with steps from PET-MAD (96 atoms): 50 s on 8 vCPUs (Intel Xeon).", "LDA relaxations and responses to fields and strains, for 1 phase, in our DFT code (96 atoms): 2,155 s on 16 vCPUs (Intel Xeon).", "HSE06 relaxations and responses to fields and strains, for 1 phase, in our DFT code (96 atoms): 12,683 s on 16 vCPUs (Intel Xeon)."]}